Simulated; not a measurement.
{"formula": "AgCd2GaS4", "space_group": "I-42m", "property": "Bader charges", "method": {"name": "r²SCAN, with Bader's analysis of the density", "program": "our DFT code", "known_error": "In our tests on over 100 crystals, our DFT code's and VASP's mean charges of an element differed by 0.01 e in the median, and by about 0.3 e at most, in perchlorates, where our DFT code's match a calculation with all the electrons."}, "notes": ["A Bader charge is not an oxidation state: in a salt it's usually smaller, and in an alloy it also counts how the atoms share the space.", "Our own script averages the atoms' charges, and gives any maximum of the density on a bond between two like atoms of a non-metal or metalloid to those atoms.", "The remaining notes are on the crystal's structure and ground state.", "r²SCAN puts Cu's and Ag's filled d levels too high, so such a compound's gap is typically 0.6 to 1.1 eV too narrow, and can close."], "structure": {"cell": {"a": 5.829, "c": 11.036}, "sites": [["Ag", "2a", 0, 0, 0], ["Cd", "4d", 0, 0.5, 0.25], ["Ga", "2b", 0, 0, 0.5], ["S", "8i", 0.2292, 0.2292, 0.3834]], "relaxed_in": "r²SCAN", "starting_structure": "a calculated one from the Alexandria database"}, "values": {"mean_charges_e": {"Ag": 0.43, "Cd": 0.95, "Ga": 1.33, "S": -0.91}, "mean_basin_volumes_Å3": {"Ag": 22.9, "Cd": 20.2, "Ga": 12.6, "S": 27.9}}, "ground_state": {"method": "r²SCAN", "program": "our DFT code", "energy_above_hull_meV_per_atom": 1, "magnetic_order": "none"}, "run_times": {"this_property": ["Our DFT code, r²SCAN single point with Bader charges (8 atoms, 200 k-points): 16 s on 4 vCPUs (Intel Xeon)."]}}